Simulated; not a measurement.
{"formula": "CsReBrCl3", "space_group": "Ama2", "property": "orbital make-up of the electronic states", "method": {"name": "r²SCAN+rVV10, with Löwdin's projections of the states", "program": "our DFT code", "known_error": "In our tests on 61 crystals, our DFT code and VASP agreed within 0.05 eV on a centre and 1 point on a share nine times in ten, but another choice of orbitals often changes a share by 10 to 60% of itself, and typically moves a centre by 0.1 eV, or by 0.3 for an early metal's d and 0.7 for a metal's p."}, "notes": ["Our DFT code projects the states on free atoms' orbitals, made orthogonal by Löwdin's method, and our own script averages over energy, so counts and shares are approximate.", "A shell's centre is the mean energy of the middle 80% of its filled states, over all its element's atoms, and its marks are the means around their 10% and 90% points. Its count includes its share of the bonds, so a formally empty shell has one too.", "Energies are from the valence-band top, and states are counted down to −12 eV, or −17 for Cs 5p, Br 4p and Cl 3p. A shell may have gaps between its marks, so its centre is a mean and needn't be a level. Weight in a distant band can pull a mark far out, and the centre too.", "The shares of the highest filled and the lowest empty state are means over any states that are degenerate with them. Those within 0.3 eV can differ, since a flatter band nearby can outweigh that state.", "The rest of the states lies in shells that aren't named, such as most elements' outer s, or in no orbital, as between the atoms. Most metals' empty p shells aren't projected on, so their neighbours' counts and shares take in part of that weight.", "The empty d shell of Cs isn't projected on, so the other atoms' shares take in part of that weight.", "These states are calculated without spin–orbit coupling, which would split Br 4p, Cs 5p and Re 5d.", "The remaining notes are on the crystal's structure and ground state.", "The gap of a halide in r²SCAN+rVV10 is typically 25 to 35% too narrow, by our tests."], "values": {"filled_shells": {"Cs 5p": {"electrons_per_atom": 6.0, "centre_eV": -7.08, "lower_mark_eV": -7.2, "upper_mark_eV": -6.5}, "Re 5d": {"electrons_per_atom": 5.3, "centre_eV": -3.1, "lower_mark_eV": -5.0, "upper_mark_eV": -0.2}, "Br 4p": {"electrons_per_atom": 5.2, "centre_eV": -3.16, "lower_mark_eV": -5.4, "upper_mark_eV": -1.2}, "Cl 3p": {"electrons_per_atom": 5.5, "centre_eV": -2.41, "lower_mark_eV": -4.7, "upper_mark_eV": -0.9}}, "shares_within_0.3_eV_of_the_valence_band_top_percent": {"Re 5d": 57, "Cl 3p": 23, "Br 4p": 17, "the rest": 2}, "shares_within_0.3_eV_of_the_conduction_band_bottom_percent": {"Re 5d": 76, "Cl 3p": 23, "the rest": 1}, "shares_of_the_highest_filled_state_percent": {"Re 5d": 56, "Cl 3p": 24, "Br 4p": 19, "the rest": 2}, "shares_of_the_lowest_empty_state_percent": {"Re 5d": 77, "Cl 3p": 22, "the rest": 2}}, "structure": {"cell": {"a": 10.782, "b": 14.171, "c": 14.029}, "sites": [["Cs", "4a", 0, 0, 0], ["Cs", "4b", 0.25, 0.0974, 0.3905], ["Cs", "4b", 0.25, 0.3201, 0.1132], ["Re", "4b", 0.25, 0.1418, 0.7741], ["Re", "8c", 0.1366, 0.283, 0.7266], ["Br", "4b", 0.25, 0.4336, 0.6772], ["Br", "8c", 0.013, 0.1371, 0.7762], ["Cl", "4b", 0.25, 0.0609, 0.6307], ["Cl", "4b", 0.25, 0.1617, 0.9383], ["Cl", "4b", 0.25, 0.468, 0.3353], ["Cl", "8c", 0.0736, 0.1346, 0.1965], ["Cl", "8c", 0.0999, 0.3507, 0.8757], ["Cl", "8c", 0.1008, 0.2475, 0.5676]], "relaxed_in": "r²SCAN+rVV10", "starting_structure": "a calculated one from the Materials Project"}, "ground_state": {"method": "r²SCAN+rVV10", "program": "our DFT code", "energy_above_hull_meV_per_atom": 57, "magnetic_order": "none"}, "notes_on_the_results": {"notes": ["The highest energy at which Cs 5p holds most of the states is −6.91 eV, and the next band begins 0.85 eV above that."]}, "run_times": {"this_property": ["Our DFT code, r²SCAN+rVV10 single point with density of states (36 atoms, 3×3×3 k-mesh, 6×6×6 k-mesh for the density of states): 4.3 min on 16 vCPUs (AMD EPYC)."]}}